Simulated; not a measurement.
{"formula": "CoGa2TeO6", "space_group": "C2/c", "property": "orbital make-up of the electronic states", "method": {"name": "r²SCAN+U (U = 2.3 eV on Co), with Löwdin's projections of the states", "program": "our DFT code", "known_error": "In our tests on eleven compounds of Cr to Ni, VASP's U, which acts on other orbitals than our DFT code's, gave the d states 1 to 9 points more of the valence edge, in one made the lowest empty state another band's, and moved the d states' centre up by up to 0.4 eV and the anion's p down by up to 0.6 in the five where those were compared, while another choice of orbitals often changes a share by 10 to 60% of itself."}, "notes": ["Our DFT code projects the states on free atoms' orbitals, made orthogonal by Löwdin's method, and our own script averages over energy, so counts and shares are approximate.", "A shell's centre is the mean energy of the middle 80% of its filled states, over all its element's atoms, and its marks are the means around their 10% and 90% points. Its count includes its share of the bonds, so a formally empty shell has one too.", "What a shell has below the lowest energy that is counted, as in the 2s bands of N, O and F, is left out, so its count can be short.", "Energies are from the valence-band top, and states are counted down to −12 eV, or −17 for Ga 4s and Te 5s. A shell may have gaps between its marks, so its centre is a mean and needn't be a level. Weight in a distant band can pull a mark far out, and the centre too.", "The U lowers the filled states of the shell that it acts on and raises the empty ones, so these figures depend on its size.", "The shares of the highest filled and the lowest empty state are means over any states that are degenerate with them. Those within 0.3 eV can differ, since a flatter band nearby can outweigh that state.", "The rest of the states lies in shells that aren't named, such as most elements' outer s, or in no orbital, as between the atoms. Most metals' empty p shells aren't projected on, so their neighbours' counts and shares take in part of that weight.", "These states are calculated without spin–orbit coupling, which would split Te 5p.", "The remaining notes are on the crystal's structure and ground state.", "In our tests on oxides, the gap in r²SCAN with a U missed measured ones by 0.5 eV on average, and was about as often too wide as too narrow.", "r²SCAN+U can choose the wrong magnetic order, or give one to a crystal that really has none."], "caution": "The crystal's structure or ground state is in some doubt; see the notes after the results.", "values": {"filled_shells": {"Co 3d": {"electrons_per_atom": 7.2, "centre_eV": -2.63, "lower_mark_eV": -5.4, "upper_mark_eV": -0.5}, "Ga 4s": {"electrons_per_atom": 0.5, "centre_eV": -6.24, "lower_mark_eV": -8.0, "upper_mark_eV": -3.9}, "Ga 4p": {"electrons_per_atom": 0.8, "centre_eV": -4.13, "lower_mark_eV": -6.3, "upper_mark_eV": -2.0}, "Te 5s": {"electrons_per_atom": 1.5, "centre_eV": -8.62, "lower_mark_eV": -11.1, "upper_mark_eV": -0.4}, "Te 5p": {"electrons_per_atom": 1.8, "centre_eV": -4.98, "lower_mark_eV": -6.7, "upper_mark_eV": -1.4}, "O 2p": {"electrons_per_atom": 5.0, "centre_eV": -3.26, "lower_mark_eV": -6.3, "upper_mark_eV": -1.0}}, "shares_within_0.3_eV_of_the_valence_band_top_percent": {"O 2p": 60, "Co 3d": 18, "Te 5s": 10, "Te 5p": 7, "Ga 4p": 1, "the rest": 3}, "shares_within_0.3_eV_of_the_conduction_band_bottom_percent": {"Co 3d": 72, "Te 5p": 11, "O 2p": 7, "Ga 4s": 3, "Ga 4p": 1, "the rest": 5}, "shares_of_the_highest_filled_state_percent": {"O 2p": 62, "Co 3d": 17, "Te 5s": 11, "Te 5p": 6, "Ga 4p": 1, "the rest": 3}, "shares_of_the_lowest_empty_state_percent": {"Co 3d": 37, "Te 5p": 26, "O 2p": 11, "Ga 4s": 10, "Ga 4p": 3, "the rest": 14}}, "structure": {"cell": {"a": 10.338, "b": 8.643, "c": 5.548, "beta": 103.12}, "sites": [["Co", "4e", 0, 0.0939, 0.25], ["Ga", "8f", 0.2115, 0.4024, 0.2643], ["Te", "4e", 0, 0.7185, 0.25], ["O", "8f", 0.1001, 0.1083, 0.6425], ["O", "8f", 0.1172, 0.2366, 0.1029], ["O", "8f", 0.1647, 0.4312, 0.558]], "relaxed_in": "r²SCAN+U (U = 2.3 eV on Co)", "starting_structure": "a calculated one from the Alexandria database"}, "ground_state": {"method": "r²SCAN+U", "program": "our DFT code", "energy_above_hull_meV_per_atom": 59, "magnetic_order": "antiferromagnetic"}, "notes_on_the_results": {"notes": ["The remaining notes are on the crystal's structure and ground state.", "The electrons with a U may settle in several states, and this is the lowest that a search found in this cell."]}, "run_times": {"this_property": ["Our DFT code, r²SCAN+U single point with density of states (40 atoms, 48 k-points, 378-point k-mesh for the density of states, spin-polarised): 4.0 min on 16 vCPUs (AMD EPYC)."]}}